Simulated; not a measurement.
{"formula": "Hg2Ni2SF6", "space_group": "Fd-3m", "property": "electronic permittivity and Born charges", "method": {"name": "HSE06 perturbation theory, with the ions held, on the structure from r²SCAN+U (U = 2.4 eV on Ni), in its magnetic order and averaged over that order's domains", "program": "dft", "known_error": "In our tests of HSE06 on 15 magnetic insulators, beside four in which it gave no value or didn't finish, the electronic permittivity was typically 6% from the measured one, and no crystal's mean error was much over 10%, except in two compounds of Eu, whose values were 20 and 51% too high."}, "notes": ["The indices and the reflectance, at normal incidence, hold well below the gap and above the vibrations, and the polarisability is by Clausius and Mossotti's relation.", "Tensors have x along a and y in the plane of a and b, and a Born tensor is that of the atom at its site's listed position, with a row for each direction of the field.", "The values leave out spin–orbit coupling.", "The remaining notes are on the crystal's structure and ground state.", "In our tests on five chlorides and bromides, the gap in r²SCAN with a U was up to 1.5 eV too narrow. We have tested no fluoride, whose gap may be several eV too narrow.", "r²SCAN+U can choose the wrong magnetic order, or give one to a crystal that really has none."], "caution": "Some of these results are doubtful; see the notes after them.", "values": {"electronic_permittivity": 3.38, "refractive_index": 1.84, "principal_refractive_indices": [1.84, 1.84, 1.84], "birefringence": 0.0, "reflectance_below_the_gap": 0.087, "electronic_polarisability_Å3_per_formula_unit": 16.3, "electronic_permittivity_tensor": [[3.38, 0, 0], [0, 3.38, 0], [0, 0, 3.38]], "born_charges_e": [{"site": "Hg", "mean": 1.9, "tensor": [[1.9, 0.18, 0.18], [0.18, 1.9, 0.18], [0.18, 0.18, 1.9]]}, {"site": "Ni", "mean": 2.27, "tensor": [[2.27, -0.2, -0.2], [-0.2, 2.27, -0.2], [-0.2, -0.2, 2.27]]}, {"site": "S", "mean": -0.63}, {"site": "F", "mean": -1.28, "tensor": [[-1.27, 0, 0], [0, -1.29, -0.18], [0, -0.18, -1.29]]}]}, "structure": {"origin_choice": 2, "cell": {"a": 10.731}, "sites": [["Hg", "16c", 0, 0, 0], ["Ni", "16d", 0.5, 0.5, 0.5], ["S", "8a", 0.125, 0.125, 0.125], ["F", "48f", 0.4309, 0.125, 0.125]], "relaxed_in": "r²SCAN+U (U = 2.4 eV on Ni)", "starting_structure": "a calculated one from the Materials Project"}, "ground_state": {"method": "r²SCAN+U", "program": "dft", "energy_above_hull_meV_per_atom": 0, "magnetic_order": "antiferromagnetic"}, "notes_on_the_results": {"notes": ["The structure's stability wasn't tested in HSE06. In r²SCAN+U a vibration at Γ is imaginary, at 23i cm⁻¹."]}, "run_times": {"this_property": ["HSE06 single point (22 atoms, 16 k-points, spin-polarised): 55 s on 16 vCPUs (Intel Xeon).", "HSE06 DFPT permittivity and Born charges with their ground state (22 atoms, 16 k-points, further k-points of its own for the field's response, spin-polarised): 6.1 min on 32 vCPUs (AMD EPYC).", "Together these used 3.5 vCPU-hours."]}}